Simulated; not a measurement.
{"film": "amorphous InGaZnO₄ of low density (5.53 g/cm³)", "defect": "one added H", "method": "Plane-wave PAW DFT in VASP 6.6.1, with the potentials In_d, Ga_d_GW, Zn, O and H, at 450 eV, in a periodic amorphous cell of about 72 metal atoms, made self-consistent at the one k-point (¼, ¼, ¼). Each run begins with a rough one in PBEsol, which in a charged cell gives a BRMIX warning, as it starts from neutral atoms. Every run is a single point at a structure that r²SCAN relaxed in our DFT code, in a cell that a learned potential had quenched. A defect's structure is a minimum from a search about one site. It needn't be the lowest there, nor its charge the stable one. The cell has one defect for about 100 O, and a uniform background cancels any charge. Its O are matched to the perfect film's by the least movement, which also names any vacant site, and a distance from the defect is from the nearest of that site and its H. r²SCAN and LAK are meta-GGAs, and HSE06 is a screened hybrid. A shift is a core electron's binding energy, as XPS sees it, less its element's mean in the perfect cell. An initial-state shift has no hole, and is that of the depth of r²SCAN's 1s level, for the metals too. A shift with the hole comes from the cost in total energy of taking an electron from one atom's O 1s, In 3d, Ga 2p or Zn 2p shell and out of the cell, while the valence electrons relax, without spin, and the atoms and the other core electrons are held. That cost less the 1s level's depth is set against its mean over eight O, or two atoms of that metal, drawn at random from the perfect cell, and the difference is added to the initial-state shift. A defect's cell is aligned with the perfect one on the levels of the half of the atoms that lie furthest from the defect. The atoms described are any hydroxyl's O, the nearest metal to any H on metal and, where electrons are trapped, the nearby metal or pair of metals whose spheres gain most s electrons in r²SCAN. Beside an H, those must also match the metals that hold the electrons in our DFT code. If that leaves no O or no metal, the most changed one is added, which is that within 4 Å whose 1s level the defect moves most, up or down. In, Ga and Zn count as bonded to O within 2.65, 2.35 and 2.5 Å, and to H within 2.45, 2.2 and 2.25, and H to O within 1.3.", "film's_making": "The film is modelled by 8 cubic, periodic and stoichiometric cells of 168 atoms, with no surface and no hydrogen of their own. A learned potential cooled each from a melt, at 10 K/ps from 1,900 to 700 K, in a swollen box that it then released, which left it less dense, with wider voids. r²SCAN relaxed the cells to zero pressure, though a cube keeps a shear stress of about 1 GPa, and aged them: it put a vacancy (neutral, and +2) or a proton at each O, or a hydride beside each metal atom, relaxed, undid that and relaxed again, and kept any form that was over 0.04 eV lower with no O–O or metal–metal bond. A wider search can still find lower ones. A sputtered or ALD film isn't made so, and its structure may differ.", "known_errors": "An initial-state shift can have the wrong sign beside a defect: in our first 450 or so defects, r²SCAN's hole added 0.4 to 1.0 eV at a hydroxyl, and took 0.3 to 1.0 eV from a metal with trapped electrons, 0.2 ± 0.1 from a hydride's metal and 0.1 ± 0.2 from an O beside a vacancy. Beside a charged defect that was alone, with no free carriers, the shifts would be roughly 0.2 eV higher for each positive charge and lower for each negative one, which can be 100% of them, and that isn't added. The few drawn atoms leave the zero of the shifts with a hole unsure by about 0.04 eV, or 8% of a shift of 0.5 eV. In five defects' cells, a cutoff of 600 eV or four k-points moved r²SCAN's shifts by at most 0.01 eV, or 2% of their mean size. Between gases, such shifts were within about 5% of those of PySCF with all electrons, though each metal had only two or three gases. No larger cell was tried, and no second code has repeated a film.", "lab_check": "Against hydroxyls' measured O 1s shifts in eight crystalline hydroxides and oxyhydroxides, r²SCAN's were 14% (0.16 eV) off on average, mostly too small, which passes our bar of 25%. LAK's and HSE06's were 12% off. In amorphous InGaZnO₄, ZnGa₂O₄ and ZnAl₂O₄, seven separations of O 1s from a metal's line, less the same in that metal's own oxide, were 92% (0.23 eV) off in r²SCAN, which misses that bar, though the sources themselves scatter by 0.1 to 0.3 eV. The shifts of metal–metal bonds in GaSe and InSe had the right sign and were 33% too small, but are too few for a test. No shift at a vacancy or a hydride was checked.", "series": "XPS shifts: added H atoms in amorphous InGaZnO₄ of low density (5.53 g/cm³)", "cell": {"name": "cell 8, site 85", "atoms_with_no_defect": "In24 Ga24 Zn24 O96", "side_Å": 13.19, "film's_density_g/cm³": 5.53}, "charge": "−1", "hydrogen_is": "a hydroxyl", "atoms_within_4_Å_of_the_defect_or_described_below,_by_their_numbers_in_this_cell,_xyz_in_Å": "H 168: 0.00 0.00 0.00; O 154: 0.21 0.98 0.02; O 95: -0.01 -1.62 -0.15; Ga 26: 1.90 0.77 0.95; Zn 63: -0.62 1.49 -1.71; Zn 59: 1.87 -1.95 -0.46; Ga 30: -0.77 -2.23 1.43; O 107: 2.78 -0.15 -0.38; In 4: -1.33 -1.76 -1.88; O 163: 1.83 -0.48 2.28; O 116: -0.73 -0.08 -2.90; O 72: -1.93 -0.98 2.10; O 81: -2.97 -1.79 -0.58; Zn 69: -1.94 0.77 2.90; O 117: -0.21 1.65 3.27; O 98: 2.19 2.40 1.72; O 153: -2.55 2.19 -1.51; Zn 57: 0.44 3.09 2.07; O 131: -0.97 3.57 0.82; In 15: -3.70 -0.42 0.96; Zn 64: 1.08 0.35 3.81; In 21: -2.99 2.63 0.69", "about_this_form": ["Its H is bonded as at charge +1, and metals nearby trap the two further electrons. Except in Ga-rich films with no In, such forms nearly always lie over their site's form at +1 in HSE06, even with the Fermi level at the conduction edge."], "atoms": [{"line": "O 1s of atom 154", "is": "a hydroxyl's O", "neighbours_(and_how_many_O_each_metal_has)": "Ga at 1.94 Å (4 O), Zn at 1.98 Å (4 O); H at 1.000 Å", "from_the_defect_Å": 1.0, "in_the_perfect_film": "Ga at 1.84 Å (4 O), Zn at 1.89 Å (4 O), Zn at 1.95 Å (4 O)", "moved_from_there_Å": 0.46, "initial-state_shift_in_r²SCAN_eV": 0.51, "of_which_the_change_from_the_perfect_film_eV": 0.53, "shift_with_the_hole_eV": {"r²SCAN": 1.11, "LAK": 1.24, "HSE06": 1.1}}, {"line": "In 3d of atom 21", "is": "a metal with a share of the trapped electrons", "neighbours": "O at 2.17, 2.23, 2.29 and 2.30 Å; nearest metal Zn at 3.01 Å", "from_the_defect_Å": 4.04, "in_the_perfect_film": "O at 2.07, 2.07, 2.11, 2.28, 2.39 and 2.48 Å; nearest metal Zn at 3.10 Å", "moved_from_there_Å": 0.92, "s_electrons_gained_in_r²SCAN": 0.12, "initial-state_shift_in_r²SCAN_eV": 0.49, "of_which_the_change_from_the_perfect_film_eV": 0.63, "shift_with_the_hole_eV": {"r²SCAN": -0.21, "LAK": -0.18, "HSE06": -0.25}}, {"line": "In 3d of atom 15", "is": "a metal with a share of the trapped electrons", "neighbours": "O at 2.18, 2.18, 2.22, 2.28 and 2.46 Å; nearest metal Zn at 2.89 Å", "from_the_defect_Å": 3.85, "in_the_perfect_film": "O at 2.05, 2.17, 2.18, 2.21, 2.24 and 2.42 Å; nearest metal Ga at 3.12 Å", "moved_from_there_Å": 0.25, "s_electrons_gained_in_r²SCAN": 0.1, "initial-state_shift_in_r²SCAN_eV": 0.44, "of_which_the_change_from_the_perfect_film_eV": 0.64, "shift_with_the_hole_eV": {"r²SCAN": -0.19, "LAK": -0.18, "HSE06": -0.23}}], "other_atoms_within_4_Å": {"columns": "the atom (and its neighbours), its distance from the defect in Å, its initial-state shift in r²SCAN, and the change in that from the perfect film, in eV", "rows": ["O 95 (InGaZn) 1.62 0.30 0.40", "Ga 26 (4 O) 2.26 0.04 0.23", "Zn 63 (4 O) 2.35 0.21 -0.16", "Zn 59 (4 O) 2.74 0.12 0.18", "Ga 30 (4 O) 2.76 0.14 0.32", "O 107 (Ga2Zn) 2.81 0.32 0.00", "In 4 (5 O) 2.90 0.09 0.15", "O 163 (GaZn2, was GaZn3) 2.96 -0.17 -0.13", "O 116 (InGaZn) 2.99 0.28 -0.12", "O 72 (InGaZn) 3.02 -0.01 0.25", "O 81 (In4) 3.51 -0.08 0.01", "Zn 69 (4 O, was 5 O) 3.58 0.50 0.49", "O 117 (InZn3) 3.67 0.02 -0.10", "O 98 (GaZn2) 3.68 0.07 0.50", "O 153 (In2Zn2, was In2Zn) 3.68 0.34 0.75", "Zn 57 (4 O) 3.74 0.22 0.54", "O 131 (InGaZn2) 3.79 0.19 0.11", "Zn 64 (4 O) 3.97 -0.41 -0.59"]}, "initial-state_shifts_in_r²SCAN_of_the_cell's_95_O_other_than_a_hydroxyl's": {"mean_change_from_the_perfect_film_of_the_10_within_4_Å_eV": 0.17, "greatest_eV": {"here": 1.13, "at_the_same_sites_in_the_perfect_film": 1.15}, "number_over_+0.8_eV": {"here": 1, "at_the_same_sites_in_the_perfect_film": 2}}, "rough_addition_to_the_shifts_beside_the_defect_if_it_were_alone,_with_no_background_or_free_carriers,_as_a_point_charge_in_the_film's_calculated_static_permittivity_eV": -0.24, "mean_seconds_for_one_hole_on_16_vCPUs,_with_the_last_two_starting_from_r²SCAN's_orbitals": {"the start in PBEsol": 278, "r²SCAN": 448, "LAK": 603, "HSE06": 2956}, "run_times": ["r²SCAN ground state, with core levels and field gradients, in VASP, 2 runs (168 to 169 atoms): 675 to 925 s each on 16 vCPUs (AMD EPYC).", "single points with a core hole in r²SCAN, then LAK, then HSE06, in VASP, 3 runs (169 atoms): 3,659 to 4,993 s each on 16 vCPUs (AMD EPYC, Intel Xeon).", "LAK ground state, with core levels and field gradients, in VASP (169 atoms): 858 s on 16 vCPUs (Intel Xeon).", "HSE06 ground state, with core levels and field gradients, in VASP (169 atoms): 2,711 s on 16 vCPUs (Intel Xeon)."]}